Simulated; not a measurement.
{"conductor": "Al3Sc (L12)", "space_group": "Pm-3m (221)", "shape": "a free-standing (111) film", "atoms_in_the_bare_cut's_repeat": "Al15Sc5", "cover_on_the_upper_face": "O", "nominal_thickness_nm_at_r²SCAN's_lattice": 1.18, "series": ["The (111) films of Al3Sc (L12), with O on the upper face", "Covers on the 1.18 nm (111) film of Al3Sc (L12)"], "about": "The ballistic conductance counts the channels that are open along the current, with the atoms at rest. It's the most that this perfect periodic structure could pass, with ideal contacts, and isn't a resistivity: a real line conducts far less once it's longer than a mean free path, and roughness can scatter its surface's states most.", "method": "Plane-wave PAW DFT in VASP, in r²SCAN, PBEsol and RPBE, at 450 eV, with the datasets O, Al and Sc_sv, about 13 Å of vacuum and no dipole correction. The structure is r²SCAN's, and in PBEsol and RPBE it's scaled evenly to that method's own bulk volume, without being relaxed again. The self-consistent run, which gives the work function, has a Gaussian smearing of 0.06 eV, and k-points that span 60 Å or more. In its fixed potential we took the bands and their slopes at 73 k-points in r²SCAN. Our own script then continued each level linearly across its cell of that mesh, found the chemical potential at 300 K, and averaged the number of open channels over the electrons' energies. The bulk's values are calculated likewise, along the same direction. The nominal thickness is that of a layer that holds the conductor's atoms at the bulk's mean volume for an atom. The adsorption energy is over the bare film and half of a molecule of O2, at 0 K and with no zero-point energy, so a negative one binds. 1 fΩ m² is 10⁻¹⁵ Ω m², and one quantum is 77.5 µS.", "structure_found_by": "It's a flat cut through the crystal. It keeps r²SCAN's bulk lattice along its plane, in the shortest repeat. PBEsol relaxed all its atoms, both as cut and from a shaken start with no symmetry. The shaken one ended no lower, to within 7 meV, so r²SCAN then relaxed the other. Longer repeats and other packings weren't searched, so it needn't be the lowest form, and a real film might reconstruct or break up. One O atom in each repeat was then set on the upper face at 6 places in turn, and the whole film was shaken and relaxed in PBEsol. Those ended up to 1.27 eV apart, and r²SCAN relaxed the lowest, in any symmetry that it nearly had and that cost it no energy. It did the same for the next that was over 0.02 eV higher, and this is the lower of the two. Other coverages, other orders and starts beneath the face weren't tried. The cover has one atom in each repeat of the bare film, or 3.5 per nm². It's perfectly ordered, so it changes the bands but scatters nothing. Its atoms lie 5.8 Å apart, in rows that are 5.0 Å apart and run at 60° to [10-1] and 30° to [1-21]. r²SCAN's relaxation has 0.1 eV of smearing, and k-points that span 40 Å or more. With those it also tried a start with parallel moments and one with mixed signs. No moment of 0.1 μB stayed that lowers the cell by 3 meV, so the final runs start with no spin.", "tests": "Our sums gave free electrons' exact conductance within 1% in one, two and three dimensions, but they can miscount at a node or a small gap, usually upwards, unless the mesh there is very fine. Several metals' bulk conductances are within about 1% of those that a second code, our DFT code, gave by another method, and CoSi's and CuAl2's within 3%. A finer mesh moved most tested bulks' by at most about 1%. In seven films, of Cu, Ru, Mo, NiAl, MoP, CoSi and NbAs, a cutoff of 600 eV, 5 Å more vacuum, denser k-points or a finer mesh for the bands moved r²SCAN's conductance by at most 1.1%, its excess energy by 0.4% and its work function by 0.03 eV (0.7%). ", "lab_check": "The conductance hasn't been checked against measurements. The work functions missed our check, on 24 clean faces of ten elements, in films of 1.5 nm or more, against Derry, Kern and Worth's recommended values (as arXiv:1902.07811 quotes them). On average r²SCAN's were 0.28 eV (5.9%) off, PBEsol's 0.20 eV (4.2%) and RPBE's 0.41 eV (8.7%), mostly too low, where our mark was 5%. Their changes between faces were 38 to 43% off, against a mark of 35%, though about 89% had the right sign.", "results": {"r²SCAN": {"ballistic_conductance_along": {"[10-1]": {"in_quanta_of_2e2_over_h_per_nm_of_width": 4.78, "per_area_of_the_cross_section_per_fOhm_m2": 0.314, "the_bulk's_per_fOhm_m2": 0.571, "over_the_bulk's": 0.549, "over_the_bare_film's": 0.923, "quanta_with_the_chemical_potential_shifted_by_eV": {"-0.2": 5.85, "-0.1": 5.57, "+0.1": 5.24, "+0.2": 5.1}, "conductivity_over_the_bulk's_if_all_states_had_one_lifetime": 0.257}, "[1-21]": {"in_quanta_of_2e2_over_h_per_nm_of_width": 4.68, "per_area_of_the_cross_section_per_fOhm_m2": 0.307, "the_bulk's_per_fOhm_m2": 0.562, "over_the_bulk's": 0.546, "over_the_bare_film's": 0.905, "quanta_with_the_chemical_potential_shifted_by_eV": {"-0.2": 5.83, "-0.1": 5.36, "+0.1": 5.16, "+0.2": 5.18}, "conductivity_over_the_bulk's_if_all_states_had_one_lifetime": 0.257}}, "density_of_states_at_the_chemical_potential_per_eV_and_atom_of_the_conductor": 0.335, "the_bulk's_density_of_states": 0.291, "mean_of_the_two_faces'_work_functions_eV": 4.31, "adsorption_energy_eV_per_atom": -4.84}, "PBEsol": {"lengths_scaled_by": 0.9967, "ballistic_conductance_along": {"[10-1]": {"in_quanta_of_2e2_over_h_per_nm_of_width": 4.96, "per_area_of_the_cross_section_per_fOhm_m2": 0.327, "the_bulk's_per_fOhm_m2": 0.576, "over_the_bulk's": 0.567, "over_the_bare_film's": 0.935, "quanta_with_the_chemical_potential_shifted_by_eV": {"-0.2": 5.97, "-0.1": 5.64, "+0.1": 5.41, "+0.2": 5.13}, "conductivity_over_the_bulk's_if_all_states_had_one_lifetime": 0.264}, "[1-21]": {"in_quanta_of_2e2_over_h_per_nm_of_width": 4.88, "per_area_of_the_cross_section_per_fOhm_m2": 0.322, "the_bulk's_per_fOhm_m2": 0.567, "over_the_bulk's": 0.568, "over_the_bare_film's": 0.922, "quanta_with_the_chemical_potential_shifted_by_eV": {"-0.2": 5.91, "-0.1": 5.48, "+0.1": 5.37, "+0.2": 5.33}, "conductivity_over_the_bulk's_if_all_states_had_one_lifetime": 0.268}}, "density_of_states_at_the_chemical_potential_per_eV_and_atom_of_the_conductor": 0.365, "the_bulk's_density_of_states": 0.31, "mean_of_the_two_faces'_work_functions_eV": 4.29, "adsorption_energy_eV_per_atom": -4.65}, "RPBE": {"lengths_scaled_by": 1.0122, "ballistic_conductance_along": {"[10-1]": {"in_quanta_of_2e2_over_h_per_nm_of_width": 4.8, "per_area_of_the_cross_section_per_fOhm_m2": 0.312, "the_bulk's_per_fOhm_m2": 0.562, "over_the_bulk's": 0.555, "over_the_bare_film's": 0.91, "quanta_with_the_chemical_potential_shifted_by_eV": {"-0.2": 6.04, "-0.1": 5.59, "+0.1": 5.3, "+0.2": 5.08}, "conductivity_over_the_bulk's_if_all_states_had_one_lifetime": 0.265}, "[1-21]": {"in_quanta_of_2e2_over_h_per_nm_of_width": 4.74, "per_area_of_the_cross_section_per_fOhm_m2": 0.308, "the_bulk's_per_fOhm_m2": 0.556, "over_the_bulk's": 0.553, "over_the_bare_film's": 0.902, "quanta_with_the_chemical_potential_shifted_by_eV": {"-0.2": 5.96, "-0.1": 5.36, "+0.1": 5.17, "+0.2": 5.2}, "conductivity_over_the_bulk's_if_all_states_had_one_lifetime": 0.267}}, "density_of_states_at_the_chemical_potential_per_eV_and_atom_of_the_conductor": 0.365, "the_bulk's_density_of_states": 0.328, "mean_of_the_two_faces'_work_functions_eV": 4.14, "adsorption_energy_eV_per_atom": -4.23}}, "agreement_on_the_conductance_per_area": {"[10-1]": {"range_across_methods_as_percent_of_their_mean": 5, "it_is": "below the bulk's in every method"}, "[1-21]": {"range_across_methods_as_percent_of_their_mean": 5, "it_is": "below the bulk's in every method"}}, "inside_the_film": {"about": "In r²SCAN. The shares of the conductance along [10-1] weigh each state by its projections on the atoms' spheres, which favour d orbitals.", "layers": 5, "spacings_of_the_top_layers_in_the_bulk_and_here_A": [[2.359, 2.449], [2.359, 2.382], [2.359, 2.385]], "the_cover": {"atoms_per_nm2": 3.5, "height_over_the_conductor's_highest_atom_A": 0.78, "bonds_within_1.25_times_its_shortest_A": {"Al": [1.82, 1.82], "Sc": [2.04]}, "percent_of_the_conductance": 2.1}, "percent_of_the_conductance_by_layer_from_the_top": [["Al3Sc", 17.8], ["Al3Sc", 18.0], ["Al3Sc", 17.1], ["Al3Sc", 22.9], ["Al3Sc", 22.1]]}, "structure_in_r²SCAN": {"repeat_A": [[5.7793, 0.0, 0.0], [2.8897, 5.0051, 0.0]], "currents'_directions": {"[10-1]": [1.0, 0.0, 0.0], "[1-21]": [0.0, -1.0, 0.0]}, "atoms_A": [["Al", 7.205, 4.163, 7.356], ["Al", 5.781, 1.699, 7.357], ["Al", 4.359, 4.162, 7.357], ["Sc", 2.892, 1.673, 7.512], ["Al", 4.357, 2.519, 9.798], ["Al", 2.891, -0.028, 9.804], ["Al", 1.419, 2.523, 9.804], ["Sc", 0.0, 0.004, 9.874], ["Al", 1.436, 0.832, 12.203], ["Al", 2.885, 3.334, 12.203], ["Al", 4.327, 0.836, 12.203], ["Sc", 5.766, 3.333, 12.211], ["Al", 7.208, 4.165, 14.563], ["Al", 5.774, 1.682, 14.621], ["Al", 4.341, 4.164, 14.621], ["Sc", 2.874, 1.663, 14.542], ["Al", 4.326, 2.501, 16.865], ["Al", 2.889, -0.074, 17.149], ["Al", 1.378, 2.544, 17.149], ["Sc", -0.005, 0.0, 16.978], ["O", 1.562, 0.905, 17.929]]}, "run_times": ["r²SCAN relaxation of a bulk crystal, in VASP (4 atoms): 21 s on 16 vCPUs (AMD EPYC).", "r²SCAN bands of a bulk crystal, in VASP (4 atoms): 249 s on 32 vCPUs (Intel Xeon).", "PBEsol relaxation of a bulk crystal, in VASP, 2 runs (4 atoms): 11 to 19 s each on 16 vCPUs (AMD EPYC).", "PBEsol bands of a bulk crystal, in VASP (4 atoms): 132 s on 32 vCPUs (AMD EPYC).", "RPBE relaxation of a bulk crystal, in VASP, 2 runs (4 atoms): 11 to 17 s each on 16 vCPUs (AMD EPYC).", "RPBE bands of a bulk crystal, in VASP (4 atoms): 50 s on 32 vCPUs (AMD EPYC).", "PBEsol relaxation of a film, in VASP, 10 runs (20 to 21 atoms): 120 to 1,905 s each on 32 vCPUs (AMD EPYC, Intel Xeon).", "r²SCAN relaxation of a film, in VASP, 3 runs (20 to 21 atoms): 319 to 1,250 s each on 32 vCPUs (AMD EPYC).", "r²SCAN single point of a film, in VASP, 7 runs (20 to 21 atoms): 277 to 637 s each on 32 vCPUs (AMD EPYC, Intel Xeon).", "r²SCAN bands of a film, in VASP, 2 runs (20 to 21 atoms): 994 to 1,527 s each on 32 vCPUs (AMD EPYC, Intel Xeon).", "r²SCAN single point of a bulk crystal, in VASP (4 atoms): 198 s on 16 vCPUs (AMD EPYC).", "PBEsol bands of a film, in VASP, 2 runs (20 to 21 atoms): 311 to 600 s each on 32 vCPUs (AMD EPYC).", "PBEsol single point of a bulk crystal, in VASP (4 atoms): 56 s on 16 vCPUs (AMD EPYC).", "RPBE bands of a film, in VASP, 2 runs (20 to 21 atoms): 359 to 754 s each on 32 vCPUs (AMD EPYC).", "RPBE single point of a bulk crystal, in VASP (4 atoms): 57 s on 16 vCPUs (Intel Xeon).", "PBEsol relaxation of a film, in VASP, which ended unfinished (21 atoms): 1,620 s on 32 vCPUs (AMD EPYC).", "r²SCAN relaxation of a molecule, in VASP, 2 runs (2 atoms): 24 to 63 s each on 16 vCPUs (AMD EPYC).", "r²SCAN single point of a molecule, in VASP (2 atoms): 34 s on 16 vCPUs (AMD EPYC).", "PBEsol single point of a film, in VASP (20 atoms): 139 s on 32 vCPUs (AMD EPYC).", "PBEsol relaxation of a molecule, in VASP, 2 runs (2 atoms): 14 to 30 s each on 16 vCPUs (AMD EPYC).", "PBEsol single point of a molecule, in VASP (2 atoms): 14 s on 16 vCPUs (AMD EPYC).", "RPBE single point of a film, in VASP (20 atoms): 87 s on 32 vCPUs (AMD EPYC).", "RPBE relaxation of a molecule, in VASP, 2 runs (2 atoms): 17 to 28 s each on 16 vCPUs (AMD EPYC).", "RPBE single point of a molecule, in VASP (2 atoms): 13 s on 16 vCPUs (AMD EPYC)."]}